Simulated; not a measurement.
{"reaction": "[Hf(C₆H₄O₂)(OH)₄]²⁻ + C₆H₆O₂ ⇌ [Hf(C₆H₄O₂)₂(OH)₂]²⁻ + 2 H₂O", "what": "Exchange of hydroxide, oxide or water for C₆H₆O₂, to give Hf(IV) with 2 × catecholate, at a net charge of −2", "ligand": {"name": "catecholate", "as_a_neutral_molecule": "C₆H₆O₂", "SMILES_without_its_movable_protons,_and_with_its_donors_numbered": "[O-:1]c1ccccc1[O-:2]"}, "about": "An equilibrium in water at 25 °C and infinite dilution, of the sort that decides what wet etches, cleans and polishes dissolve and keep in solution. A complex here has one central atom, and is given in its lowest form found, with whatever number of bound waters that has. Ions and ligands are crossed to fill series, so many of these species would really precipitate, polymerise or react further, or form too slowly to be seen, and none of that is considered.", "series": ["Exchange of hydroxide, oxide or water for C₆H₆O₂, to give M(IV) with 2 × catecholate, at a net charge of −2", "Exchange of hydroxide, oxide or water for L, with a charge of 0, to give Hf(IV) with 2 × L, at a net charge of −2", "Exchange of hydroxide, oxide or water for C₆H₆O₂, to give Hf(IV) with n × catecholate, at a net charge of −2", "Exchange of hydroxide, oxide or water for C₆H₆O₂, to give Hf(IV) with 2 × catecholate, at a net charge of q"], "method": {"solvent": "There are two models of the water, both inside a continuum. The fuller one gives each solute 12 explicit outer waters, beyond any that are bound to its centre. The other has no outer waters. The continuum has no hydrogen bonds, and hydrates small or highly charged ions too weakly, so without outer waters a reaction that neutralises charge is often too favourable by many powers of ten.", "structures": "The learned potential OrbMol-v2, with a cheap continuum and corrections from DFT, searched the number of bound waters, the donors, the protons' places, the shape and the conformation. The lowest forms were then relaxed in B3LYP-D4 by PySCF, in C-PCM water with SMD's radii, with def2-SVP on H to F, def2-TZVP on heavier atoms (less the main groups' f functions), and diffuse functions on N, chalcogens and halogens. They were ranked by their free energy in ωB97M-V, the main method, less 8 kJ/mol for each bound water, which is our estimate of its gain from outer waters. The lowest was given outer waters, as were any close second and any likely form with one or two more bound waters, which may last only among outer ones. The lowest of those was then taken, by that method and the potential's vibrations, or by DFT's own where those were in doubt. It's used in every method. The model with no outer waters uses the form from which that cluster was begun, which needn't be its own lowest. Except under its clusters, a species is described below as it is with no outer waters.", "outer_waters": "The learned potential searched about 250 arrangements of the outer waters on that form, and B3LYP-D4 relaxed the whole of the likeliest cluster in which the solute keeps its protons and ligands. Its vibrations are from one-sided differences of DFT's forces, less the potential's estimate of their anharmonic error. A solute X has the chemical potential of X(H₂O)₁₂, less that of (H₂O)₁₂ at a twelfth of the liquid's concentration. One minimum so stands for the liquid's many arrangements. Bound waters may come off as it relaxes, which leaves more than 12 outer ones, and those further ones are subtracted at water's own chemical potential. The solute's conformation isn't searched again among the waters, so it may keep an inner hydrogen bond that they would really open. A free ligand, or an ion with only water's ligands, usually has the mean of two or three independent searches. Any CCSD(T) value with outer waters is ωB97M-V's, plus what CCSD(T) changes in the reaction without them, in which each proton is for this counted as H₃O⁺ less H₂O. There is none if a species has another form among the waters.", "free_energies": "All methods share the terms for nuclear motion: a rigid rotor with B3LYP-D4's unscaled harmonic vibrations, from differences of its forces, with Grimme's free-rotor entropy for modes under about 100 cm⁻¹. Small imaginary wavenumbers, which waters' nearly free turns often give, count as real. The terms include the spin's multiplicity and the symmetry number, which for a complex and its clusters is that of its donors on the nearest ideal polyhedron, halved if it's chiral and its ligand isn't. A linear complex has the whole molecule's, if that is larger. Other forms, conformers and orbital degeneracy aren't counted. Solutes are at 1 mol/L, and water is the pure liquid.", "stand_ins": "So it searched again, with a closed-shell element standing in for the centre, for the forms and outer waters of [Hf(C₆H₄O₂)(OH)₄]²⁻, and for the forms and outer waters of [Hf(C₆H₄O₂)₂(OH)₂]²⁻. DFT relaxed both results with the real element, and the second was taken if it was clearly lower or a new form.", "energies": "Final energies are single points by PySCF, in the def2-TZVPD basis with density fitting, in SMD's continuum of water at 25 °C, with SMD18's radii for Br and I and at least 2 Å for each metal. Elements past Kr have def2's scalar-relativistic core potentials, and there is no other relativity, no spin–orbit coupling and no counterpoise correction. The second continuum is C-PCM, with 1.2 times the van der Waals radii (1.32 Å for H, and at least 2.4 Å for metals) and no surface tensions. The values in a vacuum are on the same structures. There most ions with two or more negative charges don't bind their last electrons, which only the basis holds in.", "water": "With outer waters, a water molecule's chemical potential is the step from (H₂O)₁₂ to (H₂O)₁₃, by the means of about 16 searches of each. Without them, it's that of one molecule in the continuum, at 55.34 mol/L.", "properties": "Charges, spins and Wiberg's bond orders are of ωB97M-V's orbitals in SMD, in intrinsic atomic orbitals that are built on the free atoms' Hartree–Fock orbitals. The frontier levels are that calculation's too, where the lowest empty one is often a diffuse state, and the dipole is about the centre of mass.", "tests": "Of 464 species that were searched again with twice the starts, 13 came out over 14 kJ/mol lower with outer waters, which is 2.5 powers of ten in a constant, and 13 as much higher. The largest fall was 25 kJ/mol. Of 925 searches of outer waters on ions that had several, 1 ended over 25 kJ/mol above their middle one, or the lower of two. Such a stray is left out, but wouldn't be noticed in a complex with a ligand, which nearly always has only one. In 189 reactions with no outer waters, ωB97M-V/def2-QZVPPD was 2.9 kJ/mol from the main method on average (4.2% of their free energies' mean size). In 189 reactions with no outer waters, ωB97M-V by Psi4 was 0.9 kJ/mol from the main method on average (1.3% of their free energies' mean size).", "runs": "The runs below include those on rival forms, whose warnings needn't apply to the forms that are used."}, "results": [{"model": "with 12 outer waters", "equation": "[Hf(C₆H₄O₂)(OH)₄]²⁻ + C₆H₆O₂ ⇌ [Hf(C₆H₄O₂)₂(OH)₂]²⁻ + 2 H₂O", "known_error": "We found too few measured constants of this sort to check it. As a rough guide, this is the check of our binding constants. Against 553 binding constants that were measured, or follow from measured constants, ωB97M-V's values with 12 outer waters were 2.5 powers of ten off on average (50% of their mean size), with a mean error of +1.8.", "scatter": "Independent searches of one solute's outer waters scatter by about 6 kJ/mol, which here is a standard deviation of about 1.5 in the value.", "log₁₀ K of exchange": {"ωB97M-V": 7.1, "PBE0-D3(BJ)": 9.2, "r²SCAN-D4": 7.5}, "agreement": "The 3 methods agree in sign, and span 2.1, or 30% of ωB97M-V's value. They share the structures and the model of the water, whose errors aren't in that spread."}, {"model": "with no outer waters", "equation": "[Hf(C₆H₄O₂)(OH)₄]²⁻ + C₆H₆O₂ ⇌ [Hf(C₆H₄O₂)₂(OH)₂]²⁻ + 2 H₂O", "known_error": "We found too few measured constants of this sort to check it. As a rough guide, this is the check of our binding constants. Against 553 binding constants that were measured, or follow from measured constants, ωB97M-V's values with no outer waters were 9.3 powers of ten off on average (185% of their mean size), with a mean error of +9.3.", "log₁₀ K of exchange": {"ωB97M-V": 9.4, "PBE0-D3(BJ)": 10.3, "r²SCAN-D4": 10.1, "LC-ωPBE-D3(BJ)": 9.8}, "agreement": "The 4 methods agree in sign, and span 0.9, or 10% of ωB97M-V's value. They share the structures and the model of the water, whose errors aren't in that spread.", "in_another_continuum": {"ωB97M-V in C-PCM": 10.5}}], "free_energy's_parts_kJ_per_mol": {"ωB97M-V energy in a vacuum": -105.0, "ωB97M-V SMD solvation": 58.9, "B3LYP-D4 nuclear motion, with spin and symmetry": -7.3, "total with no outer waters": -53.4, "ωB97M-V change to the model with outer waters": 12.7, "total with 12 outer waters": -40.7}, "second_search": {"about": "The species were searched again, with twice the starts and other random numbers, and their outer waters once more. The record's other values are the first search's.", "equation": "[Hf(C₆H₄O₂)(OH)₄]²⁻ + C₆H₆O₂ ⇌ [Hf(C₆H₄O₂)(C₆H₅O₂)(OH)₃]²⁻ + H₂O", "ωB97M-V's log₁₀ K of exchange": {"with 12 outer waters": 4.9, "with no outer waters": 6.2}, "ωB97M-V_free_energy_above_the_first_search's_form_with_no_outer_waters_kJ_per_mol": {"[Hf(C₆H₄O₂)(OH)₄]²⁻": -0.1, "C₆H₆O₂": -0.1, "[Hf(C₆H₄O₂)₂(OH)₂]²⁻": 17.7}}, "species": [{"species": "[Hf(C₆H₄O₂)(OH)₄]²⁻", "spin": "singlet", "coordination_number": 6, "shape": "octahedral", "opposite_each_other": ["OH and OH", "OH and phenolic O of C₆H₄O₂", "OH and phenolic O of C₆H₄O₂"], "bonds_to_the_centre": [{"donor": "phenolic O of C₆H₄O₂", "B3LYP-D4_lengths_Å": [2.165, 2.166], "ωB97M-V_bond_orders": [0.5, 0.5]}, {"donor": "OH", "B3LYP-D4_lengths_Å": [2.078, 2.078, 2.108, 2.108], "ωB97M-V_bond_orders": [0.7, 0.7, 0.65, 0.65]}], "ωB97M-V_charges_e": {"Hf": 1.65, "C₆H₄O₂": -1.34, "OH, on average": -0.58}, "most_positive_proton": {"on": "O", "ωB97M-V_charge_e": 0.379, "B3LYP-D4_bond_length_Å": 0.967}, "ωB97M-V_levels_eV": {"highest filled": -7.249, "lowest empty": 0.909}, "ωB97M-V_dipole_D": 5.55, "ωB97M-V_SMD_solvation_energy_kJ_per_mol": -805.2, "B3LYP-D4_zero_point_energy_kJ_per_mol": 351.4, "symmetry_number": 2, "searched": {"relaxations by the learned potential": 352, "constitutions ranked by DFT": 39, "forms that DFT began to relax": 18}, "other_forms": [{"form": "[Hf(C₆H₅O₂)(OH)₅]²⁻", "spin": "singlet", "shape": "octahedral", "donors": {"phenolic O of C₆H₅O₂": 1, "OH": 5}, "the_ligands'_movable_protons_are_on": {"phenolic O": 1}, "free_energy_above_it_with_no_outer_waters_kJ_per_mol": {"ωB97M-V": 26.9, "PBE0-D3(BJ)": 27.0, "r²SCAN-D4": 25.0, "LC-ωPBE-D3(BJ)": 28.0}}, {"form": "[Hf(C₆H₄O₂)(OH)₄(H₂O)]²⁻", "spin": "singlet", "shape": "pentagonal bipyramidal", "donors": {"phenolic O of C₆H₄O₂": 2, "OH": 4, "H₂O": 1}, "free_energy_above_it_with_no_outer_waters_kJ_per_mol": {"ωB97M-V": 29.7, "PBE0-D3(BJ)": 35.7, "r²SCAN-D4": 27.1, "LC-ωPBE-D3(BJ)": 36.9}}], "its_clusters_with_outer_waters": [{"hydrogen_bonds_given_to_the_outer_waters": 3, "hydrogen_bonds_taken_from_them": 12, "ωB97M-V_charge_on_them_e": -0.71, "B3LYP-D4_bonds_to_the_centre_Å": {"phenolic O of C₆H₄O₂": [2.162, 2.174], "OH": [2.067, 2.09, 2.1, 2.133]}, "ωB97M-V_chemical_potential_less_that_with_no_outer_waters_kJ_per_mol": -49.1}]}, {"species": "C₆H₆O₂", "spin": "singlet", "the_ligands'_movable_protons_are_on": {"phenolic O": 2}, "most_positive_proton": {"on": "O", "ωB97M-V_charge_e": 0.426, "B3LYP-D4_bond_length_Å": 0.97}, "ωB97M-V_most_negative_donor's_charge_e": -0.57, "ωB97M-V_levels_eV": {"highest filled": -8.312, "lowest empty": 1.026}, "ωB97M-V_dipole_D": 3.54, "ωB97M-V_SMD_solvation_energy_kJ_per_mol": -33.1, "B3LYP-D4_zero_point_energy_kJ_per_mol": 284.4, "symmetry_number": 1, "searched": {"relaxations by the learned potential": 132, "constitutions ranked by DFT": 1, "forms that DFT began to relax": 2}, "its_clusters_with_outer_waters": [{"hydrogen_bonds_given_to_the_outer_waters": 2, "hydrogen_bonds_taken_from_them": 3, "ωB97M-V_charge_on_them_e": 0.05, "ωB97M-V_chemical_potential_less_that_with_no_outer_waters_kJ_per_mol": 5.6}, {"hydrogen_bonds_given_to_the_outer_waters": 2, "hydrogen_bonds_taken_from_them": 3, "ωB97M-V_charge_on_them_e": 0.03, "ωB97M-V_chemical_potential_less_that_with_no_outer_waters_kJ_per_mol": 10.7}, {"hydrogen_bonds_given_to_the_outer_waters": 2, "hydrogen_bonds_taken_from_them": 3, "ωB97M-V_charge_on_them_e": 0.04, "ωB97M-V_chemical_potential_less_that_with_no_outer_waters_kJ_per_mol": 4.7}]}, {"species": "[Hf(C₆H₄O₂)₂(OH)₂]²⁻", "spin": "singlet", "coordination_number": 6, "shape": "distorted octahedral", "opposite_each_other": ["OH and phenolic O of C₆H₄O₂", "OH and phenolic O of C₆H₄O₂", "phenolic O of C₆H₄O₂ and phenolic O of C₆H₄O₂"], "bonds_to_the_centre": [{"donor": "phenolic O of C₆H₄O₂", "B3LYP-D4_lengths_Å": [2.137, 2.138, 2.156, 2.156], "ωB97M-V_bond_orders": [0.55, 0.55, 0.52, 0.52]}, {"donor": "OH", "B3LYP-D4_lengths_Å": [2.058, 2.058], "ωB97M-V_bond_orders": [0.74, 0.74]}], "ωB97M-V_charges_e": {"Hf": 1.67, "C₆H₄O₂, on average": -1.3, "OH, on average": -0.54}, "most_positive_proton": {"on": "O", "ωB97M-V_charge_e": 0.386, "B3LYP-D4_bond_length_Å": 0.966}, "ωB97M-V_levels_eV": {"highest filled": -7.25, "lowest empty": 0.908}, "ωB97M-V_dipole_D": 3.38, "ωB97M-V_SMD_solvation_energy_kJ_per_mol": -717.8, "B3LYP-D4_zero_point_energy_kJ_per_mol": 514.3, "symmetry_number": 1.0, "searched": {"relaxations by the learned potential": 528, "constitutions ranked by DFT": 59, "forms that DFT began to relax": 18}, "other_forms": [{"form": "[Hf(C₆H₄O₂)(C₆H₅O₂)(OH)₃]²⁻", "spin": "singlet", "shape": "octahedral", "donors": {"phenolic O of C₆H₅O₂": 1, "phenolic O of C₆H₄O₂": 2, "OH": 3}, "the_ligands'_movable_protons_are_on": {"phenolic O": 1}, "free_energy_above_it_with_no_outer_waters_kJ_per_mol": {"ωB97M-V": 17.4, "PBE0-D3(BJ)": 22.3, "r²SCAN-D4": 18.7, "LC-ωPBE-D3(BJ)": 19.2}}], "B3LYP-D4_harmonic_wavenumbers_cm⁻¹": "19 28 47 55 77 110 120 145 166 168 197 208 217 225 228 235 245 324 333 392 420 467 468 479 480 497 536 544 547 583 584 602 603 617 633 753 754 761 762 812 818 866 867 874 875 937 937 978 979 1037 1038 1104 1104 1142 1142 1223 1225 1277 1283 1285 1289 1369 1370 1473 1474 1513 1517 1618 1618 1622 1622 3161 3161 3168 3168 3176 3176 3187 3187 3842 3842", "B3LYP-D4_atoms_Å": "Hf 0.000 0.000 0.000; O -1.722 0.653 1.120; C -2.518 -0.303 1.622; C -3.709 -0.066 2.315; C -4.471 -1.145 2.798; C -4.044 -2.458 2.587; C -2.847 -2.710 1.892; C -2.082 -1.645 1.409; O -0.923 -1.781 0.738; H -4.037 0.966 2.474; H -5.402 -0.950 3.338; H -4.638 -3.297 2.961; H -2.503 -3.734 1.721; O 0.181 1.922 -0.916; C -0.542 2.150 -2.027; C -0.568 3.364 -2.720; C -1.355 3.497 -3.879; C -2.113 2.418 -4.340; C -2.095 1.192 -3.651; C -1.316 1.047 -2.498; O -1.228 -0.076 -1.771; H 0.030 4.202 -2.349; H -1.369 4.449 -4.416; H -2.723 2.521 -5.242; H -2.684 0.341 -4.006; O 1.460 -1.196 -0.820; O 1.314 0.651 1.444; H 1.268 -1.988 -1.338; H 1.217 1.486 1.920", "forms_compared_with_outer_waters": {"about": "Each is from its own search, and as DFT left it. Their free energies are by ωB97M-V and the learned potential's vibrations, and are unsure by about 10 kJ/mol. ", "forms": [{"form": "[Hf(C₆H₄O₂)₂(OH)₂]²⁻", "spin": "singlet", "shape": "octahedral", "donors": {"phenolic O of C₆H₄O₂": 4, "OH": 2}, "free_energy_kJ_per_mol": 0}, {"form": "[Hf(C₆H₄O₂)(C₆H₅O₂)(OH)₃]²⁻", "spin": "singlet", "shape": "octahedral", "donors": {"phenolic O of C₆H₅O₂": 1, "phenolic O of C₆H₄O₂": 2, "OH": 3}, "the_ligands'_movable_protons_are_on": {"phenolic O": 1}, "free_energy_kJ_per_mol": 15}]}, "its_clusters_with_outer_waters": [{"hydrogen_bonds_given_to_the_outer_waters": 1, "hydrogen_bonds_taken_from_them": 10, "ωB97M-V_charge_on_them_e": -0.64, "B3LYP-D4_bonds_to_the_centre_Å": {"phenolic O of C₆H₄O₂": [2.13, 2.13, 2.162, 2.173], "OH": [2.058, 2.076]}, "ωB97M-V_chemical_potential_less_that_with_no_outer_waters_kJ_per_mol": -47.5}], "the_first_cluster's_B3LYP-D4_atoms_Å": "Hf 0.000 0.000 0.000; O -1.724 0.333 1.207; C -2.392 -0.736 1.669; C -3.607 -0.678 2.358; C -4.222 -1.871 2.781; C -3.626 -3.106 2.516; C -2.406 -3.171 1.819; C -1.791 -1.993 1.393; O -0.627 -1.944 0.708; H -4.062 0.294 2.563; H -5.171 -1.824 3.321; H -4.107 -4.029 2.847; H -1.933 -4.131 1.600; O 0.065 1.838 -1.076; C -0.581 1.915 -2.255; C -0.588 3.040 -3.084; C -1.304 3.006 -4.294; C -2.005 1.857 -4.668; C -2.010 0.726 -3.834; C -1.305 0.753 -2.630; O -1.287 -0.253 -1.732; H -0.038 3.934 -2.782; H -1.307 3.886 -4.942; H -2.559 1.835 -5.610; H -2.567 -0.174 -4.108; O 1.557 -1.031 -0.908; O 1.165 0.931 1.418; H 1.294 -1.765 -1.484; H 0.836 1.787 1.768; O 2.041 -0.668 3.441; H 1.801 -1.562 3.107; H 1.671 -0.060 2.750; O 3.606 1.739 0.566; H 2.716 1.426 0.883; H 3.682 1.342 -0.332; O 0.192 3.553 2.051; H 0.705 3.800 1.250; H -0.734 3.426 1.739; O 1.431 -3.107 2.142; H 0.684 -2.742 1.609; H 2.220 -2.959 1.571; O -0.949 -3.015 -1.872; H -1.138 -2.081 -2.107; H -0.783 -2.920 -0.911; O 3.552 -2.332 0.472; H 2.878 -1.818 -0.037; H 3.983 -1.665 1.054; O 4.549 -0.362 2.222; H 4.355 0.420 1.658; H 3.730 -0.465 2.763; O -2.449 2.916 1.378; H -2.855 3.032 0.491; H -2.237 1.947 1.393; O -3.647 2.793 -1.186; H -3.793 1.818 -1.159; H -2.917 2.908 -1.815; O -3.969 -0.006 -1.081; H -3.020 -0.224 -1.243; H -4.121 -0.272 -0.160; O 1.740 3.825 -0.307; H 2.518 3.307 -0.018; H 1.127 3.130 -0.662; O 3.517 0.512 -1.938; H 2.791 -0.093 -1.624; H 4.273 -0.071 -2.102"}], "run_times": ["a search by a learned potential (OrbMol-v2, with a cheap continuum), with single points and forces by B3LYP-D4 in C-PCM water in PySCF (30 atoms): 944 s on 8 vCPUs (AMD EPYC).", "relaxation of the likeliest forms by B3LYP-D4 in C-PCM water, in PySCF, 9 runs (27 to 35 atoms): 362 to 2,784 s each on 16 vCPUs (AMD EPYC, Intel Xeon).", "a search by a learned potential (OrbMol-v2, with a cheap continuum and a closed-shell stand-in for the centre), with single points and forces by B3LYP-D4 in C-PCM water in PySCF (30 atoms): 709 s on 8 vCPUs (Intel Xeon).", "a search by a learned potential (OrbMol-v2, with a cheap continuum), with single points by B3LYP-D4 in C-PCM water in PySCF, 2 runs (3 to 14 atoms): 18 to 140 s each on 8 vCPUs (AMD EPYC).", "relaxation of the likeliest forms by B3LYP-D4 in C-PCM water, in PySCF, 3 runs (3 to 14 atoms): 17 to 74 s each on 4 vCPUs (AMD EPYC, Intel Xeon).", "vibrations by B3LYP-D4 in C-PCM water, in PySCF, 3 runs (3 to 14 atoms): 5 to 352 s each on 4 vCPUs (AMD EPYC).", "def2-TZVPD single points in PySCF, in four functionals in SMD water, and in ωB97M-V also in C-PCM and a vacuum, 9 runs (3 to 21 atoms): 11 to 1,095 s each on 4 vCPUs (AMD EPYC, Intel Xeon).", "def2-TZVPD single points in PySCF, in four functionals in SMD water, and in ωB97M-V also in C-PCM and a vacuum, 9 runs (24 to 29 atoms): 604 to 1,536 s each on 8 vCPUs (AMD EPYC, Intel Xeon).", "vibrations by B3LYP-D4 in C-PCM water, in PySCF, 8 runs (21 to 29 atoms): 535 to 1,795 s each on 16 vCPUs (AMD EPYC, Intel Xeon).", "a search for forms with more bound waters by a learned potential (OrbMol-v2, with a cheap continuum), with single points by B3LYP-D4 in C-PCM water in PySCF, 4 runs (27 to 38 atoms): 108 to 409 s each on 8 vCPUs (AMD EPYC, Intel Xeon).", "a search of outer waters by a learned potential (OrbMol-v2, with a cheap continuum), 10 runs (50 to 68 atoms): 992 to 1,735 s each on 32 vCPUs (AMD EPYC, Intel Xeon).", "relaxation with outer waters by B3LYP-D4 in C-PCM water, in PySCF, 8 runs (50 to 57 atoms): 469 to 2,149 s each on 16 vCPUs (AMD EPYC, Intel Xeon).", "a search of outer waters by a learned potential (OrbMol-v2, with a cheap continuum), with a closed-shell stand-in for the centre, 6 runs (57 to 68 atoms): 1,622 to 2,532 s each on 32 vCPUs (AMD EPYC).", "vibrations with outer waters by B3LYP-D4 in C-PCM water, in PySCF, 23 runs (50 to 68 atoms): 1,084 to 6,769 s each on 32 vCPUs (AMD EPYC, Intel Xeon).", "def2-TZVPD single points in PySCF, in three functionals in SMD water, 2 runs (57 atoms): 1,240 to 1,409 s each on 32 vCPUs (AMD EPYC).", "def2-TZVPD single points in PySCF, in three functionals in SMD water, 4 runs (50 atoms): 753 to 996 s each on 16 vCPUs (AMD EPYC, Intel Xeon).", "a search by a learned potential (OrbMol-v2, with a cheap continuum), with single points and forces by B3LYP-D4 in C-PCM water in PySCF, 3 runs (30 to 41 atoms): 1,187 to 3,445 s each on 16 vCPUs (AMD EPYC, Intel Xeon).", "a search by a learned potential (OrbMol-v2, with a cheap continuum and a closed-shell stand-in for the centre), with single points and forces by B3LYP-D4 in C-PCM water in PySCF, 3 runs (30 to 41 atoms): 831 to 2,592 s each on 16 vCPUs (AMD EPYC, Intel Xeon).", "def2-TZVPD single points in PySCF, in four functionals in SMD water, and in ωB97M-V also in C-PCM and a vacuum, 4 runs (32 to 35 atoms): 885 to 1,057 s each on 16 vCPUs (AMD EPYC).", "vibrations by B3LYP-D4 in C-PCM water, in PySCF, 2 runs (32 atoms): 1,145 to 1,916 s each on 32 vCPUs (AMD EPYC, Intel Xeon).", "relaxation with outer waters by B3LYP-D4 in C-PCM water, in PySCF, 8 runs (65 to 68 atoms): 947 to 2,515 s each on 32 vCPUs (AMD EPYC, Intel Xeon).", "def2-TZVPD single points in PySCF, in three functionals in SMD water, 4 runs (65 to 68 atoms): 1,113 to 1,356 s each on 60 vCPUs (Intel Xeon).", "a search by a learned potential (OrbMol-v2, with a cheap continuum), with single points by B3LYP-D4 in C-PCM water in PySCF (14 atoms): 150 s on 16 vCPUs (AMD EPYC)."]}